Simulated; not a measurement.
{"formula": "ZrNi4Al", "space_group": "F-43m", "property": "relaxed structure and formation energy", "method": {"name": "r²SCAN", "program": "dft", "known_error": "On alloys and other crystals with few anions or none in our tests, it missed measured formation enthalpies by 0.05 eV per atom and volumes by 1.5% on average. Its competing phases and elements may have used any of our builds. Put on one zero, their energies agreed within 0.13 meV per atom in nine of ten, but about one magnetic run in fifty ended in another state."}, "notes": ["A learned potential took the relaxation's first steps, and DFT finished it. No distortion of lower symmetry was looked for, except any that an order of spins or orbitals brings, so the crystal may be unstable against one.", "The hull is built from a list of measured and predicted phases of these elements, in the same method. Most of those were relaxed by a learned potential and then loosely by DFT, which in a few left the potential's cell as it was.", "In our tests the cohesive energies of 22 transition metals missed by 0.4 eV per atom on average, and a compound carries its elements' errors in proportion.", "The states at the Fermi level are averaged over about 0.1 eV.", "The formation energy is relative to ω-Zr (lower in r²SCAN than its usual form), ferromagnetic fcc Ni and fcc Al.", "Our list of phases has no other structure of this formula, so none was compared."], "structure": {"cell": {"a": 6.735}, "sites": [["Zr", "4a", 0, 0, 0], ["Ni", "16e", 0.6242, 0.6242, 0.6242], ["Al", "4c", 0.25, 0.25, 0.25]], "relaxed_in": "r²SCAN", "before_relaxation": {"source": "a calculated one from the Alexandria database", "space_group": "F-43m", "cell": {"a": 6.802}, "sites": [["Zr", "4a", 0, 0, 0], ["Ni", "16e", 0.6244, 0.6244, 0.6244], ["Al", "4c", 0.25, 0.25, 0.25]]}}, "values": {"formation_energy_eV_per_atom": -0.471, "energy_above_hull_meV_per_atom": 48, "cohesive_energy_eV_per_atom": 5.12, "band_gap_eV": 0.0, "states_at_fermi_level_per_eV_per_atom": 0.79, "unenhanced_sommerfeld_coefficient_mJ_per_K2_per_mol_of_atoms": 1.86, "density_g_per_cm3": 7.68, "volume_Å3_per_atom": 12.73, "magnetic_order": "none", "dimensions_of_bonding": 3, "is_polar": false, "nearest_neighbours_Å": {"Ni–Ni": 2.37, "Ni–Al": 2.79, "Zr–Ni": 2.79}, "neighbours": {"Zr": "12 Ni at 2.79 Å and 4 Al at 2.92 Å", "Ni": "6 Ni (3 at 2.37 and 3 at 2.40 Å), 3 Al at 2.79 Å and 3 Zr at 2.79 Å [icosahedron]", "Al": "12 Ni at 2.79 Å and 4 Zr at 2.92 Å"}, "lowest_mixture_of_other_formulas": [{"formula": "ZrNi3", "space_group": "P6_3/mmc", "share_of_atoms": 0.667, "formation_energy_eV_per_atom": -0.441, "structure_is_from": "the Materials Project"}, {"formula": "NiAl", "space_group": "Pm-3m", "share_of_atoms": 0.333, "formation_energy_eV_per_atom": -0.676, "structure_is_from": "the Materials Project"}], "energy_above_that_mixture_meV_per_atom": 48}, "notes_on_the_results": {"notes": ["The relaxed crystal is itself among the listed phases, one built by analogy with a form of ZrFe₄Al.", "No lower state came from starting with parallel or opposed spins. The first, coarse run had moments, which died in the relaxation."]}, "run_times": {"relaxation_and_ground_state": ["The learned potential PET-OMat, first guess at the structure, which DFT may not use (6 atoms): 10 s on 4 vCPUs (AMD EPYC).", "r²SCAN single point, 12 runs: from 5 s (6 atoms, 432 k-points, light settings) to 31 s (12 atoms, 216 k-points, spin-polarised, light settings) on 4 vCPUs (AMD EPYC), summing to 3.0 min.", "r²SCAN relaxation, 2 runs (6 atoms, 8×8×8 k-mesh, spin-polarised, 4 steps): 16 to 17 s each on 4 vCPUs (AMD EPYC).", "r²SCAN single point with band energies (6 atoms, 8×8×8 k-mesh, bands at 108 k-points): 10 s on 4 vCPUs (AMD EPYC).", "Together these used 15 vCPU-minutes."]}}